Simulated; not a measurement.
{"formula": "La3CoRu", "space_group": "P2_1/m", "property": "orbital make-up of the electronic states", "method": {"name": "r²SCAN, with Löwdin's projections of the states", "program": "our DFT code", "known_error": "In our tests on 61 crystals, our DFT code and VASP agreed within 0.05 eV on a centre and 1 point on a share nine times in ten, but another choice of orbitals often changes a share by 10 to 60% of itself, and typically moves a centre by 0.1 eV, or by 0.3 for an early metal's d and 0.7 for a metal's p."}, "notes": ["Our DFT code projects the states on free atoms' orbitals, made orthogonal by Löwdin's method, and our own script averages over energy, so counts and shares are approximate.", "A shell's centre is the mean energy of the middle 80% of its filled states, over all its element's atoms, and its marks are the means around their 10% and 90% points. Its count includes its share of the bonds, so a formally empty shell has one too.", "Energies are from the Fermi level, and states are counted down to −12 eV, or −17 for La 5d. A shell may have gaps between its marks, so its centre is a mean and needn't be a level. Weight in a distant band can pull a mark far out, and the centre too.", "Densities of states are of both spins, and are converged to about 5%, except beside narrow peaks and in dips. Those at the Fermi level are averaged over about 0.1 eV, so beside a steep edge they take in its tail.", "The rest of the states lies in shells that aren't named, such as most elements' outer s, or in no orbital, as between the atoms. Most metals' empty p shells aren't projected on, so their neighbours' counts and shares take in part of that weight.", "The d shell of La is wide enough to take in part of the neighbours' states, so its weight in the filled states and at the Fermi level can be too high.", "The f shell of La is empty in the free atom, so its count is mixed in from other states, and its weight in the filled states and at the Fermi level depends much on the projection.", "The remaining notes are on the crystal's structure and ground state.", "r²SCAN puts the magnetic metals Cr, Fe and Co too low in energy beside many of their compounds, so one that has been made can seem unstable, most of all where that element is among its competing phases.", "r²SCAN can give a metal moments that are too large, or that the real one lacks, and can choose the wrong order."], "caution": "The crystal's structure or ground state is in some doubt; see the notes after the results.", "structure": {"cell": {"a": 7.151, "b": 4.659, "c": 8.401, "beta": 114.73}, "sites": [["La", "2e", 0.0407, 0.25, 0.3591], ["La", "2e", 0.3035, 0.25, 0.9517], ["La", "2e", 0.594, 0.25, 0.6873], ["Co", "2e", 0.9876, 0.25, -0.0121], ["Ru", "2e", 0.6935, 0.25, 0.3613]], "relaxed_in": "r²SCAN", "starting_structure": "a calculated one from the Alexandria database"}, "values": {"filled_shells": {"La 5d": {"electrons_per_atom": 2.3, "centre_eV": -1.84, "lower_mark_eV": -3.0, "upper_mark_eV": -0.4}, "La 4f": {"electrons_per_atom": 0.2, "centre_eV": -1.65, "lower_mark_eV": -2.6, "upper_mark_eV": -0.4}, "Co 3d": {"electrons_per_atom": 7.8, "centre_eV": -2.0, "lower_mark_eV": -3.3, "upper_mark_eV": -0.9}, "Ru 4d": {"electrons_per_atom": 7.4, "centre_eV": -1.93, "lower_mark_eV": -2.6, "upper_mark_eV": -1.2}}, "states_at_the_fermi_level_per_eV_per_atom": 0.65, "mean_states_per_eV_per_atom_in_ranges_from_the_fermi_level": {"−1.5 to 0 eV": 1.03, "−0.3 to 0 eV": 0.66, "0 to 0.3 eV": 0.82, "0 to 1.5 eV": 1.06}, "shares_at_the_fermi_level_percent": {"La 5d": 58, "Co 3d": 11, "Ru 4d": 9, "La 4f": 6, "the rest": 15}, "states_at_the_fermi_level_per_eV_per_atom_of_its_element": {"La 5d": 0.63, "La 4f": 0.064, "Co 3d": 0.37, "Ru 4d": 0.31}}, "ground_state": {"method": "r²SCAN", "program": "our DFT code", "energy_above_hull_meV_per_atom": 82, "magnetic_order": "antiferromagnetic", "kind_of_order_is_decided_in_this_method": false}, "notes_on_the_results": {"notes": ["Within 1.5 eV of the Fermi level the density of states, per eV and atom and averaged over about 0.1 eV, is highest (2.08) at the lower end of that range. Within 1.5 eV of the Fermi level it is lowest (0.62) at −0.05 eV.", "The remaining notes are on the crystal's structure and ground state.", "The magnetic order is undecided, since the lowest states are too close to rank with confidence."]}, "run_times": {"this_property": ["Our DFT code, r²SCAN single point with density of states (20 atoms, 120 k-points, 560-point k-mesh for the density of states, spin-polarised): 9.4 min on 16 vCPUs (AMD EPYC)."]}}